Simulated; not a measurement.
{"formula": "Sr3CuIrO6", "space_group": "C2/c", "property": "vacancy", "of": {"defect": "Cu vacancy", "charge": 0}, "method": {"name": "r²SCAN supercell, relaxed in a fixed cell", "program": "dft", "known_error": "In 25 pure metals the vacancy's energy was 0.3 eV from the measured one on average and up to 1.1 eV off, and five vacancies other than O's in compounds with a gap were 0.2 to 1.1 eV too low; no alloy or metallic compound was checked, and of magnetic compounds only two oxides, whose O vacancies were 0.3 and 0.9 eV too high."}, "notes": ["It is in an antiferromagnetic supercell of 88 atoms that repeats every 11.3 Å.", "In the compound the chemical potential of Cu is at most its element's, and wherever it is lower, the vacancy costs less by as much.", "Only the neutral defect was calculated, though in a crystal with a gap a charged one may cost less.", "The values leave out spin–orbit coupling.", "The remaining notes are on the crystal's structure and ground state.", "The magnetic orders were compared without spin–orbit coupling, which is strong on Ir, and can change which is lowest.", "r²SCAN can choose the wrong magnetic order, or give one to a crystal that really has none."], "caution": "The crystal's structure or ground state is in some doubt; see the notes after the results.", "values": {"formation_energy_with_its_atom_put_in_its_element_eV": 0.71, "the_same_with_no_atom_moved_eV": 2.16, "element_as": "fcc Cu (space group Fm-3m)", "change_of_net_moment_muB": 1.0}, "structure": {"cell": {"a": 9.299, "b": 9.75, "c": 6.697, "beta": 91.29}, "sites": [["Sr", "4e", 0, 0.1033, 0.25], ["Sr", "8f", 0.1858, 0.4239, 0.3762], ["Cu", "4e", 0, 0.6875, 0.25], ["Ir", "4c", 0.25, 0.25, 0], ["O", "8f", 0.057, 0.3412, 0.0353], ["O", "8f", 0.1463, 0.0757, 0.9298], ["O", "8f", 0.2109, 0.3178, 0.7159]], "relaxed_in": "r²SCAN", "starting_structure": "a measured one from the Crystallography Open Database"}, "ground_state": {"method": "r²SCAN", "program": "dft", "energy_above_hull_meV_per_atom": 0, "magnetic_order": "antiferromagnetic"}, "notes_on_the_results": {"notes": ["Relaxing moves the nearest atoms: 4 O by 0.20 to 0.31 Å outwards.", "The crystal's gap in r²SCAN is 0.34 eV, and the vacancy leaves 2.0 empty states in it, about 0.2 eV above the valence band.", "A learned potential (PET-OMat) gave DFT its first guess, and found no other low minimum by pushing the atoms around this vacancy. From the undistorted crystal, DFT reached the same energy. Four further starting structures for DFT had a new bond between two of the vacancy's anions. Those gave no clearly lower form. Also relaxed: the same site from a starting structure with bonded anions, 3.31 eV higher (its largest move is O's 0.81 Å, its shortest new contact is O–O at 1.46 Å and its highest filled level lies about 0.1 eV above the valence band).", "The remaining notes are on the crystal's structure and ground state.", "Without a U, the gap in r²SCAN of a compound with moments on an open d shell can be several times too narrow."]}, "run_times": {"this_property": ["The learned potential PET-OMat, relaxations of a supercell with a vacancy (87 atoms, 1 defect position): 50 s on 16 vCPUs (AMD EPYC).", "r²SCAN relaxation in a fixed cell, 7 runs (8 k-points, spin-polarised): from 1.9 min (88 atoms, 5 steps) to 4.7 min (87 atoms, 12 steps) on 16 vCPUs (AMD EPYC), summing to 21 min.", "r²SCAN single point, 6 runs (spin-polarised): from 17 s (22 atoms, 32 k-points) to 4.2 min (87 atoms, 36 k-points) on 16 vCPUs (AMD EPYC), summing to 9.2 min.", "Together these used 8.2 vCPU-hours.", "Its runs, timed or not, include those on the perfect crystal, but not any shared ones behind its element's energy."]}}